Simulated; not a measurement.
{"series": "Films of CuBe2 (space group Fd-3m) with diffuse faces", "what_changes": "the face and the current's direction", "about": "These values are gathered from the members' own records, and the series may have further members that aren't given here. A pair of members is compared in the methods that have both. The methods disagree on it if two put it in opposite orders, each by more than any stated margin, and it's otherwise too close to tell if one is within that margin. Signs are counted likewise. A percentage is null where the mean size is within the margin. Agreement between methods doesn't show that they're right.", "quantities": [{"quantity": "the resistivity at 10 nm and 295 K, in µΩ cm", "methods_and_checks": ["Plane-wave PAW DFT, on perfect crystals, each at its functional's own 0 K lattice. Each film or square line is a flawless single crystal at 295 K, with the bulk's bands, and with walls that are assumed to scatter every electron diffusely. Grain boundaries, liners, surface states and confinement are left out, so the narrowest widths only show that model's limit. It's solved in the relaxation-time approximation, in which each state takes the transport time of the nearest patch of the Fermi surface in the bulk's full Boltzmann solution for scattering by phonons. A mean is over 192 evenly spread orientations, as for long grains in series. This model passed its lab check on elemental metals' films. With diffuse faces the main method differed from 16 measured rises in resistivity of thin single-crystal films, of 6 elemental metals and nearly all from one laboratory, by 39% on average (12 too low), where our limit for passing is 50%, and gave about half of the one magnet's. It differed from 12 less certain values by a factor of 1.5 on average. An earlier study of this model missed a stricter limit on more films. Lines are unchecked. No compound has a firm check. The indices count a conventional cell whose a, b and c are 5.96, 5.96 and 5.96 Å."], "members": [{"member": "(001), with the current along [110]", "r²SCAN": 11.4, "PBEsol": 11.8, "RPBE": 12.3}, {"member": "(001), with the current at right angles to [110]", "r²SCAN": 11.4, "PBEsol": 11.8, "RPBE": 12.3}, {"member": "(110), with the current along [1-10]", "r²SCAN": 9.78, "PBEsol": 10.2, "RPBE": 10.6}, {"member": "(110), with the current at right angles to [1-10]", "r²SCAN": 11.4, "PBEsol": 11.7, "RPBE": 12.3}, {"member": "(111), with the current along [10-1]", "r²SCAN": 9.78, "PBEsol": 10.2, "RPBE": 10.6}, {"member": "(111), with the current at right angles to [10-1]", "r²SCAN": 9.78, "PBEsol": 10.2, "RPBE": 10.6}], "agreement": {"margin": 0.1, "all methods": {"on_each_member's_sign": {"agree": 6, "disagree": 0}, "on_each_pair's_order": {"agree": 9, "disagree": 0, "too_close_to_tell": 6}}, "PBEsol against r²SCAN": {"on_each_member's_sign": {"agree": 6, "disagree": 0}, "on_each_pair's_order": {"agree": 9, "disagree": 0, "too_close_to_tell": 6}, "mean_difference": 0.393, "mean_absolute_difference_as_percent_of_the_mean_size": 3.7, "mean_absolute_difference_in_changes_between_members_as_percent_of_their_mean_size": 4.7}, "RPBE against r²SCAN": {"on_each_member's_sign": {"agree": 6, "disagree": 0}, "on_each_pair's_order": {"agree": 9, "disagree": 0, "too_close_to_tell": 6}, "mean_difference": 0.86, "mean_absolute_difference_as_percent_of_the_mean_size": 8.1, "mean_absolute_difference_in_changes_between_members_as_percent_of_their_mean_size": 4.9}}}]}